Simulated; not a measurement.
{"material": "4 layers of MoS₂, stacked as AbA CaC AcA CaC", "series": ["4 layers of MoS₂: the stacking changes"], "method": "Plane-wave PAW DFT in VASP, with static nuclei and a dipole correction, for a free-standing stack. It's relaxed in r²SCAN+rVV10 at 380 eV and 12×12 k-points, and again in each of rev-vdW-DF2, optB86b-vdW and LDA, on that method's own lattice. The lattice is the lone layer's. HSE06-D3(BJ) gives single points on the r²SCAN+rVV10 structures, at 350 eV and 6×6 k-points. Levels are generalised Kohn–Sham ones, on the mesh and the lines of symmetry, or for HSE06 on its mesh and at the main method's edges and valleys. Spin–orbit coupling is left out unless it's named, and starts with spin were tried in r²SCAN+rVV10. Each layer's type of structure is assumed, and it may never have been made in that form. The stacking is chosen, and keeps its threefold symmetry. It needn't be the lowest. The FFT grids are set by hand, so that compared runs share them, and VASP warns wherever one is under its accurate size.", "definitions": "A stacking's letters are its planes' sites from the bottom, with capitals for the anions and a space between layers. Two layers are parallel if the sites run the same way from the first plane of each to its second. The binding energy is against the layers alone on the same lattice, per area of one interface, and a spacing is between the facing planes of atoms. The potential's step is the electrostatic potential in the vacuum above less that below, and so is positive where the dipole points up. An electron's vacuum level is that much higher below than above. The polarisation is the dipole per area, which is ε₀ times the step. The moved electrons are those that cross the middle of a gap as the layers are put together.", "known_errors": ["Against measurements, r²SCAN+rVV10's mean absolute error, as a share of their mean, is 16% for the steps of BN's and four dichalcogenides' parallel stacks of 2 to 6 layers (chiefly Wang et al., arXiv:2108.07659, and Cao et al., arXiv:2407.20303; 14 values, mostly too low; 18% in changes between like cases, with 13 of 16 the right way; mark met); 0.3% for hexagonal layers' lattice constants, against their bulk crystals' (11 values, mostly too high; 2.2% in changes between like cases, with 53 of 53 the right way; mark met); 1.6% for the distances between layers' middles, against their bulk crystals' (13 values, mostly too high; 3.4% in changes between like cases, with 67 of 67 the right way; mark met). The marks are our own, and were set beforehand.", "r²SCAN+rVV10's steps are 10% off measured ones in bilayers and 20% in thicker stacks, for BN and dichalcogenides. It puts MoS₂'s above those of WS₂, MoSe₂ and WSe₂, where the one study of all four puts it lowest.", "The LDA has no long-range dispersion. Its binding energies in an early sample of bilayers differ from r²SCAN+rVV10's by 34% (144 cases, mostly below, and 50% at worst).", "Band edges and gaps weren't checked against measurements. These methods' gaps, HSE06's included, are usually under a free layer's quasiparticle gap."], "layers": [{"layer": "MoS₂", "structure": "trigonal prismatic (H)", "r²SCAN+rVV10": {"own_lattice_constant_A": 3.171, "strain_percent": 0.0, "size_of_its_own_step_V": 0.0}}], "each_layer_against_the_one_below": ["parallel", "antiparallel", "antiparallel"], "lattice_constant_A": {"r²SCAN+rVV10": 3.171, "rev-vdW-DF2": 3.163, "optB86b-vdW": 3.161, "LDA": 3.12}, "binding_energy_meV_per_A2": {"r²SCAN+rVV10": 22.2, "LDA": 12.81}, "spacings_from_the_bottom_A": {"r²SCAN+rVV10": [3.098, 3.11, 3.117], "rev-vdW-DF2": [3.019, 3.04, 3.041], "optB86b-vdW": [3.043, 3.058, 3.059], "LDA": [2.895, 2.929, 2.925]}, "potential's_step_mV": {"r²SCAN+rVV10": 55.9, "rev-vdW-DF2": 63.0, "optB86b-vdW": 58.5, "LDA": 83.5, "HSE06-D3(BJ)": 51.0}, "methods_agree_on_its_sign": "yes", "polarisation_pC_per_m": {"r²SCAN+rVV10": 0.495, "rev-vdW-DF2": 0.558, "optB86b-vdW": 0.518, "LDA": 0.739, "HSE06-D3(BJ)": 0.452}, "rise_of_the_mean_potential_at_the_atoms_from_each_layer_to_the_next_mV": {"r²SCAN+rVV10": [61.9, -0.2, -7.3], "rev-vdW-DF2": [69.9, -0.3, -8.7], "rev-vdW-DF2 with spin–orbit coupling": [69.8, -0.3, -8.7], "optB86b-vdW": [64.5, -0.1, -7.7], "LDA": [93.8, -0.6, -12.9], "HSE06": [56.5, -0.3, -6.4]}, "electrons_moved_up_across_each_gap_1e12_per_cm2": {"r²SCAN+rVV10": [-1.79, 0.03, 0.06]}, "gap_eV": {"r²SCAN+rVV10": 1.151, "rev-vdW-DF2": 0.979, "rev-vdW-DF2 with spin–orbit coupling": 0.97, "optB86b-vdW": 1.014, "LDA": 0.849, "HSE06": 1.567}, "valence_and_conduction_edges_against_the_vacuum_above_eV": {"r²SCAN+rVV10": [-5.545, -4.394], "rev-vdW-DF2": [-5.556, -4.578], "rev-vdW-DF2 with spin–orbit coupling": [-5.553, -4.583], "optB86b-vdW": [-5.531, -4.517], "LDA": [-5.451, -4.602], "HSE06": [-5.782, -4.215]}, "their_places": {"r²SCAN+rVV10": ["Γ, with 15%, 43%, 34% and 8% on the layers from the bottom", "0.53 of the way from Γ to K, with 8%, 33%, 42% and 17% on the layers from the bottom"], "rev-vdW-DF2 with spin–orbit coupling": ["Γ, with 16%, 44%, 32% and 7% on the layers from the bottom", "0.53 of the way from Γ to K, with 10%, 37%, 35% and 18% on the layers from the bottom"], "HSE06": ["Γ, with 15%, 43%, 34% and 8% on the layers from the bottom", "K, with 0%, 50%, 50% and 0% on the layers from the bottom"]}, "r²SCAN+rVV10_structure": {"cell_A": [[2.7463, -1.5856, 0.0], [2.7463, 1.5856, 0.0], [0.0, 0.0, 37.0]], "fractional_positions": {"S": "0.0000 0.0000 0.2056; 0.0000 0.0000 0.2899; 0.6667 0.6667 0.3736; 0.6667 0.6667 0.4578; 0.0000 0.0000 0.5419; 0.0000 0.0000 0.6262; 0.6667 0.6667 0.7104; 0.6667 0.6667 0.7947", "Mo": "0.3333 0.3333 0.2477; 0.0000 0.0000 0.4157; 0.6667 0.6667 0.5840; 0.0000 0.0000 0.7525"}}, "run_times": ["r²SCAN+rVV10 relaxation in VASP, 3 runs (3 atoms): 91 to 117 s each on 8 vCPUs (AMD EPYC).", "r²SCAN+rVV10 relaxation in VASP (12 atoms): 485 s on 16 vCPUs (AMD EPYC).", "r²SCAN+rVV10 single point and bands in VASP (12 atoms): 294 s on 32 vCPUs (AMD EPYC).", "rev-vdW-DF2 relaxation in VASP, 3 runs (3 to 12 atoms): 54 to 380 s each on 8 vCPUs (AMD EPYC).", "rev-vdW-DF2 single point and bands in VASP (12 atoms): 194 s on 16 vCPUs (Intel Xeon).", "rev-vdW-DF2 single point and bands with spin–orbit coupling in VASP (12 atoms): 747 s on 32 vCPUs (AMD EPYC).", "optB86b-vdW relaxation in VASP, 3 runs (3 to 12 atoms): 58 to 279 s each on 8 vCPUs (AMD EPYC).", "optB86b-vdW single point and bands in VASP (12 atoms): 190 s on 16 vCPUs (Intel Xeon).", "LDA relaxation in VASP, 3 runs (3 to 12 atoms): 29 to 526 s each on 8 vCPUs (AMD EPYC).", "LDA single point and bands in VASP (12 atoms): 117 s on 16 vCPUs (AMD EPYC).", "r²SCAN+rVV10 single points with spin in VASP (12 atoms): 623 s on 16 vCPUs (Intel Xeon).", "r²SCAN+rVV10 single points of the layers, together and alone, in VASP (12 atoms): 433 s on 16 vCPUs (AMD EPYC).", "HSE06-D3(BJ) single point in VASP (12 atoms): 3,130 s on 32 vCPUs (AMD EPYC)."]}